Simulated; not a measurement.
{"formula": "Zn3Fe2Al4O12", "space_group": "C2/m", "property": "band gap", "method": {"name": "HSE06, without phonons or spin–orbit coupling", "program": "dft", "known_error": "In our tests on 44 magnetic insulators of 3d metals, HSE06 missed the measured gap, mostly an edge of absorption, by 0.7 eV on average, and was usually too wide."}, "notes": ["Excitations within a partly filled d shell can absorb light far below this gap.", "The remaining notes are on the crystal's structure and ground state.", "r²SCAN+U can choose the wrong magnetic order, or give one to a crystal that really has none."], "values": {"band_gap_eV": 3.48, "gap_type": null, "least_direct_gap_eV": null, "sizes_of_the_largest_moments_within_atomic_spheres_μB": {"Fe": 4.05, "O": 0.19}}, "structure": {"cell": {"a": 19.255, "b": 5.76, "c": 8.216, "beta": 114.58}, "sites": [["Zn", "4i", 0.0836, 0, 0.7118], ["Zn", "4i", 0.2488, 0, 0.6243], ["Zn", "4i", 0.4162, 0, 0.0407], ["Fe", "2a", 0, 0, 0], ["Fe", "2d", 0, 0.5, 0.5], ["Fe", "4i", 0.332, 0, 0.3339], ["Al", "4e", 0.25, 0.25, 0], ["Al", "4i", 0.1668, 0, 0.1647], ["Al", "8j", 0.0849, 0.2492, 0.3316], ["O", "4i", 0.0119, 0, 0.2554], ["O", "4i", 0.1586, 0, 0.3911], ["O", "4i", 0.1761, 0, 0.9394], ["O", "4i", 0.3223, 0, 0.0795], ["O", "4i", 0.3436, 0, 0.5896], ["O", "4i", 0.4887, 0, 0.736], ["O", "8j", 0.0843, 0.2637, 0.5631], ["O", "8j", 0.0875, 0.2257, 0.1024], ["O", "8j", 0.2458, 0.2279, 0.2278]], "relaxed_in": "r²SCAN+U (U = 2.5 eV on Fe)", "starting_structure": "a guess, made by putting other elements into another crystal's structure, and relaxing or resizing it with learned potentials"}, "ground_state": {"method": "r²SCAN+U", "program": "dft", "energy_above_hull_meV_per_atom": 11, "band_gap_eV": 2.43, "magnetic_order": "antiferromagnetic"}, "notes_on_the_results": {"notes": ["Whether the gap is direct is left open, since the calculated cell, of 84 atoms, is nearly 6 copies of a smaller one, whose bands it folds together."]}, "run_times": {"this_property": ["HSE06 single point with band energies (84 atoms, 5 k-points, bands at 6 k-points, spin-polarised): 2.1 min on 32 vCPUs (AMD EPYC)."]}}